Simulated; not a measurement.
{"formula": "SrAl2O4", "space_group": "P2_1", "property": "point defect", "of": {"defect": "Cl on O's site", "site": ["O", "2a", 0.3439, 0.5027, 0.3282]}, "method": {"name": "HSE06 supercell at one k-point, with the atoms held where r²SCAN left them after a search in PBEsol, and corrected for its size", "program": "VASP 6.6.1, with our DFT code for the band gap and the permittivities, and pydefect 0.10.1 for the correction", "known_error": "Twenty donors' levels were 0.13 eV from measured ones on average, but the eight deeper than 0.1 eV were 0.3 off and the worst 1.2."}, "notes": ["The remaining notes are on the crystal's structure and ground state.", "The gap in r²SCAN is typically 20 to 30% too narrow, by our tests."], "caution": "Some of these results are doubtful; see the notes after them.", "values": {"host_band_gap_eV": 5.95, "stable_charges": [1, -1], "transition_levels": [{"charges": "+1/-1", "above_valence_band_eV": 5.05, "below_conduction_band_eV": 0.9}]}, "structure": {"cell": {"a": 5.164, "b": 8.808, "c": 8.445, "beta": 93.5}, "sites": [["Sr", "2a", 0.199, 0, 0.0303], ["Sr", "2a", 0.2516, 0.9929, 0.4898], ["Al", "2a", 0.2, 0.323, 0.32], ["Al", "2a", 0.2222, 0.3247, 0.7082], ["Al", "2a", 0.2713, 0.6547, 0.2], ["Al", "2a", 0.2883, 0.662, 0.8099], ["O", "2a", 0.0623, 0.1985, 0.8287], ["O", "2a", 0.0979, 0.8276, 0.7941], ["O", "2a", 0.1016, 0.5093, 0.7322], ["O", "2a", 0.1181, 0.275, 0.5131], ["O", "2a", 0.3439, 0.5027, 0.3282], ["O", "2a", 0.3541, 0.6064, 0.0082], ["O", "2a", 0.4083, 0.1769, 0.2687], ["O", "2a", 0.4369, 0.8218, 0.2639]], "relaxed_in": "r²SCAN", "starting_structure": "a measured one from the Crystallography Open Database"}, "ground_state": {"method": "r²SCAN", "program": "our DFT code", "energy_above_hull_meV_per_atom": 0, "magnetic_order": "none"}, "notes_on_the_results": {"notes": ["Charges from +1 to −1 were calculated, in a supercell of 56 atoms whose images lie 9.6 Å apart. There, at one mean-value k-point, away from Γ, VASP relaxed eleven defect structures with PBEsol, and then, with r²SCAN, the best at each charge that the defect held. A relaxation stops, often at its first step in the second functional, once it is predicted to gain under 4 meV more in the first or 8 meV in the second, and that gain is counted. One that runs out of steps may have up to 50 meV left. The size correction (after Kumagai and Oba) uses a static permittivity of 7.1 to 10.6 by axis. Of three sites it is on the one that is lowest at a charge of +1, by 0.09 and 0.67 eV in PBEsol. Its other charges were started only there, and on another site its levels may differ. Of the eight sites that O has, only three were calculated.", "VASP then ran HSE06 on three of the defect's structures and on the perfect cell, with the atoms held. Those are the states that were stable in r²SCAN or might become so, and the hybrid hasn't tested any other charge. The valence-band top is the perfect cell's highest level, moved by r²SCAN's step from its k-point to the true top, and the gap of 6.0 eV is HSE06's by our DFT code.", "As the Fermi level rises through the gap, the defect's charge goes from +1 to −1. (+1/−1) lies 5.05 eV above the valence-band top and 0.90 eV below the conduction-band bottom. It takes more than one electron at once (negative U), and there the charge 0 lies 0.66 eV higher.", "Counting from the valence-band top, the study from r²SCAN's energies, in the same gap, has (+1/−1) at 5.06 eV.", "At a charge of +1, it has 2 Al at 2.21 to 2.38 Å and 1 Sr at 2.82 Å, where O had 2 Al at 1.75 Å and 1 Sr at 2.52 Å, and lies 0.5 Å off the site. At a charge of −1, it has 2 Al at 2.55 to 2.66 Å, 5 O at 2.77 to 3.10 Å and 3 Sr at 2.85 to 3.01 Å, where O had 2 Al at 1.75 Å, 1 Sr at 2.52 Å and 1 O at 2.91 Å (of which 1 Al is now 3.31 Å away), and lies 2.1 Å off the site.", "At a charge of −1 it has moved so far that it is really an interstitial beside a vacancy. Only the nearest neighbours are listed, so longer bonds may be left out.", "HSE06 often makes so wide a gap too narrow, by a few tenths of an eV or, in the widest, by over 2 eV, so levels may lie further from one edge or both than is given, and one just inside the true gap may be missed."]}, "run_times": {"this_property": ["Our DFT code, r²SCAN single point (28 atoms, 24 k-points): 19 s on 4 vCPUs (AMD EPYC).", "Our DFT code, HSE06 single point with band energies (28 atoms, 16 k-points, bands at 1 k-point): 72 s on 16 vCPUs (AMD EPYC).", "Our DFT code, r²SCAN single point with band energies (28 atoms, 54 k-points, bands at 4 k-points): 8 s on 16 vCPUs (AMD EPYC).", "Our DFT code, r²SCAN DFPT Γ-point phonons, permittivity and Born charges with their ground state (28 atoms, 24 k-points, further k-points of its own for the field's response): 69 s on 16 vCPUs (AMD EPYC).", "pydefect, finite-size charge corrections, 12 runs: 2 to 3 s each on 4 vCPUs (AMD EPYC), summing to 26 s.", "Its runs, timed or not, include those on the perfect crystal, and the semilocal search for the defect's structures."]}}